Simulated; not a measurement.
{"series": "AlH3(N(CH3)3)* → AlH3* + N(CH3)3* on Rh(111)", "what_changes": "the layer that covers the face", "about": "These values are gathered from the members' own records, and the series may have further members that aren't given here. A pair of members is compared in the methods that have both. The methods disagree on it if two put it in opposite orders, each by more than any stated margin, and it's otherwise too close to tell if one is within that margin. Signs are counted likewise. A percentage is null where the mean size is within the margin. Agreement between methods doesn't show that they're right.", "quantities": [{"quantity": "the top above the free molecule, in eV", "methods_and_checks": ["Plane-wave PAW DFT. rev-vdW-DF2 made the structures and vibrations, from starts that learned potentials proposed, and r²SCAN+rVV10, optB88-vdW and RPBE are single points on those structures. optB88-vdW is close kin to rev-vdW-DF2, so their agreement shows little. RPBE has no dispersion, so it binds large fragments too weakly, to the slab and to each other. A star marks what is adsorbed. Energies are electronic, with no zero-point energy unless they say so. PET-MAD ran with D3 dispersion. A covered cell keeps its whole layer, and no barrier to getting through that is counted. Against 15 barriers of small molecules on Ru, Rh, Ir and NiAl, derived from measurements (three are those of functionals that match molecular beams, one of them RPBE), the mean absolute error was 0.41 eV (46% of the mean size) in rev-vdW-DF2, 0.50 (55%) in r²SCAN+rVV10, 0.35 (39%) in optB88-vdW and 0.16 (18%) in RPBE. On average rev-vdW-DF2 put the 7 from the gas 0.56 eV (77%) too low, the 5 splittings on the surface 0.29 eV (31%) too low and the 3 recombinations 0.28 eV (22%) too high. In rev-vdW-DF2, 29 differences between them of over 0.2 eV (0.87 on average) were 58% off, and 86% had the right sign. So rev-vdW-DF2 missed our pass mark (0.2 eV and 25%, with differences under 50% off and 85% right in sign). RPBE met it. Trends between faces are barely tested. No measured case had a halogen, a precursor or a large ligand, or was on Mo or a silicide. That check is of clean faces. Among spectators only two values were checked, water's binding among O on Ru and CO's barrier to burning among O on Rh (with 0.44 of a layer, against the measured 0.5), and the mean absolute error was 0.18 eV (20% of the mean size) in rev-vdW-DF2, 0.33 (37%) in r²SCAN+rVV10, 0.18 (21%) in optB88-vdW and 0.27 (30%) in RPBE. These are too few for a pass."], "members": [{"member": "none", "rev-vdW-DF2": -2.53, "r²SCAN+rVV10": -3.04, "optB88-vdW": -2.38, "RPBE": -1.3}, {"member": "hfac*, 2 in the cell, or 1.3 a nm² (hfac is hexafluoroacetylacetonate, C5HO2F6)", "note": "On the lowest proposed path DFT couldn't converge this step's saddle, so the barrier is only an estimate, which may be too high or too low. Its own record lists doubts.", "r²SCAN+rVV10": -2.27, "optB88-vdW": -1.77, "RPBE": -0.47}, {"member": "acac*, 3 in the cell, or 1.9 a nm² (acac is acetylacetonate, C5H7O2)", "note": "On the lowest proposed path DFT couldn't converge this step's saddle, so the barrier is only an estimate, which may be too high or too low. Its own record lists doubts.", "rev-vdW-DF2": -1.49, "r²SCAN+rVV10": -1.89, "optB88-vdW": -1.34, "RPBE": 0.38}, {"member": "Me-amd*, 4 in the cell, or 2.5 a nm² (Me-amd is N,N'-dimethylacetamidinate, C4H9N2)", "note": "On the lowest proposed path DFT found no saddle, and its products relaxed straight back to the reactants. The path may rise further, so the barrier is a lower bound for it. Its own record lists doubts.", "rev-vdW-DF2": -2.05, "r²SCAN+rVV10": -2.39, "optB88-vdW": -1.97, "RPBE": -0.79}, {"member": "F*, 10 in the cell, or 9.9 a nm²", "note": "Its own record lists doubts.", "rev-vdW-DF2": -1.31, "r²SCAN+rVV10": -1.74, "optB88-vdW": -1.22, "RPBE": 0.23}, {"member": "Al*, 12 in the cell, or 11.9 a nm²", "note": "The saddle's mode hardly changes the reacting Al–N distance, so it's mainly another motion, such as a turn, a slide or an approach to the slab. Its own record lists doubts. ", "rev-vdW-DF2": -1.2, "r²SCAN+rVV10": -1.83, "optB88-vdW": -1.13, "RPBE": -0.28}]}]}